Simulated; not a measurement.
{"formula": "RbAgSe4", "space_group": "P2_12_12_1", "property": "point defect", "of": {"defect": "Cl on Se's site", "site": ["Se", "4a", 0.1917, 0.8617, 0.1034]}, "method": {"name": "r²SCAN+rVV10 supercell at one k-point, searched from several starting structures in PBEsol, corrected for its size, and set against HSE06's band edges", "program": "VASP 6.6.1, with our DFT code for the band edges and the permittivity, and pydefect 0.10.1 for the correction"}, "notes": ["Charges from +1 to −1 were calculated, in a supercell of 48 atoms whose images lie 10.6 Å apart. There, at one mean-value k-point, away from Γ, VASP relaxed 13 defect structures with PBEsol, and then, with r²SCAN+rVV10, the best at each charge that the defect held. A relaxation stops, often at its first step in the second functional, once it is predicted to gain under 4 meV more in the first or 8 meV in the second, and that gain is counted. One that runs out of steps may have up to 50 meV left. The size correction (after Kumagai and Oba) uses a static permittivity of 8.6 to 9.8 by axis. Of three sites it is on the one that is lowest at a charge of +1, by 0.43 and 0.76 eV in PBEsol. Its other charges were started only there, and on another site its levels may differ. Of the four sites that Se has, only three were calculated.", "Only the nearest neighbours are listed, so longer bonds may be left out.", "The remaining notes are on the crystal's structure and ground state.", "r²SCAN+rVV10 puts Cu's and Ag's filled d levels too high, so such a compound's gap is typically 0.6 to 1.1 eV too narrow, and can close."], "caution": "Some of these results are doubtful; see the notes after them.", "structure": {"cell": {"a": 5.765, "b": 8.852, "c": 13.274}, "sites": [["Rb", "4a", 0.1654, 0.055, 0.3388], ["Ag", "4a", 0.0353, 0.1349, 0.0661], ["Se", "4a", 0.0873, 0.5799, 0.9227], ["Se", "4a", 0.1301, 0.6825, 0.6153], ["Se", "4a", 0.135, 0.3626, 0.8168], ["Se", "4a", 0.1917, 0.8617, 0.1034]], "relaxed_in": "r²SCAN+rVV10", "starting_structure": "a measured one from the Crystallography Open Database"}, "values": {"host_band_gap_eV": 1.95, "stable_charges": [1, 0, -1], "transition_levels": [{"charges": "+1/0", "above_valence_band_eV": 0.62, "below_conduction_band_eV": 1.33}, {"charges": "0/-1", "above_valence_band_eV": 0.94, "below_conduction_band_eV": 1.01}], "formation_energy_with_fermi_level_at_valence_band_top_eV": {"+1": 0.78, "0": 1.4, "-1": 2.34}, "formation_energy_with_fermi_level_in_mid_gap_eV": 1.37, "growth_for_these_energies": {"favours_the_defect": "most", "chemical_potentials_from_elements_at_0_K_eV": {"Cl": -2.16, "Se": -0.03}, "in_equilibrium_with": ["solid AgSe₂ (structure by analogy)", "solid Rb₂Se₅ from the Materials Project", "solid RbAg₃Se₂ from the Materials Project", "solid RbCl from the Materials Project"]}, "unpaired_electrons": {"+1": 0, "0": 1, "-1": 0}, "capture_of_a_carrier": {"charge_before": 0, "captures": "electron", "zero_phonon_line_eV": 1.01, "relaxation_energy_eV": 0.57, "mean_phonon_energy_meV": 8, "huang_rhys_factor": 68.8, "classical_barrier_to_nonradiative_capture_eV": 0.08, "emission_peak_if_radiative_eV": 0.44, "emission_width_at_300_K_eV": 0.41}}, "ground_state": {"method": "r²SCAN+rVV10", "program": "our DFT code", "energy_above_hull_meV_per_atom": 0, "magnetic_order": "none"}, "notes_on_the_results": {"notes": ["Aligned by the mean electrostatic potential, HSE06's valence-band top lies 0.32 eV below r²SCAN+rVV10's, and its conduction-band bottom 0.28 eV above r²SCAN+rVV10's, whose gap is 1.35 eV with the supercell's settings. Unless it is said below, a deep level stays put while those edges move, so its depth changes by that edge's shift.", "At a charge of +1, it has 1 Ag at 2.69 Å and 1 Se at 2.97 Å, where Se had 1 Se at 2.36 Å and 1 Ag at 2.63 Å. At a charge of 0, with one unpaired electron and 36% of the atoms' spin on one Se, it has 1 Ag at 2.69 Å and 2 Se at 3.17 Å, where Se had 1 Se at 2.36 Å and 1 Ag at 2.63 Å, and lies 0.3 Å off the site. At a charge of −1, it has 1 Ag at 2.66 Å, 2 Rb at 3.20 to 3.23 Å and 1 Se at 3.24 Å, where Se had 1 Se at 2.36 Å and 1 Ag at 2.63 Å, and lies 0.5 Å off the site, and one Ag atom has moved 0.8 Å off its site.", "At a charge of 0 the defect can capture an electron from the conduction-band bottom, which frees 1.01 eV. The atoms then move, by 16.1 amu^½ Å in mass-weighted distance, and give 0.57 eV to phonons, so the emission peaks at 0.44 eV. Of that relaxation, 0.09 eV is the correction for the cell's size, mostly for the ions' polarisation beyond it. The motion and its forces are only those within the cell. By the forces that set off that motion, the phonons' mean energy is 8 meV, and so the Huang–Rhys factor is 69. That makes the band 0.16 eV wide at half its height in the cold, and 0.41 eV at 300 K. The two states' parabolas cross 0.08 eV up, which is the classical barrier to capture without light. Any error in HSE06's gap passes into these energies. Stiff modes rule the phonons' mean energy, so the Huang–Rhys factor is a lower bound. The electron is taken from its band's edge, though by this method it first traps itself in this crystal, by 0.23 eV, which would lower the zero-phonon line by as much. In our tests in GaN, this method's emission peaks were 0.15 to 0.9 eV too low.", "At a charge of 0 at least one starting structure didn't settle, or rearranged the whole cell, and is left out.", "Cl₂ is taken as no richer than at 1000 K and 1 bar, and all else is at 0 K. The supercell's shape and volume were held, and the strain around this Cl reaches its images, so the formation energies may be too high or too low."], "on_the_method": {"known_error": "Twenty donors' levels were 0.15 eV from measured ones on average, but the seven deeper than 0.1 eV were 0.4 off and the worst 1.4; formation energies were 0.5 eV off for Schottky and Frenkel pairs, nearly all in halides, and a like calculation of neutral oxygen vacancies was 0.8 eV off."}}, "run_times": {"this_property": ["Our DFT code, r²SCAN single point (24 atoms, 16 k-points): 30 s on 4 vCPUs (AMD EPYC).", "Our DFT code, r²SCAN single point (24 atoms, 60 k-points): 22 s on 16 vCPUs (AMD EPYC).", "Our DFT code, r²SCAN single point with band energies, 2 runs (24 atoms, 16 k-points): 21 s (bands at 21 k-points) and 38 s (bands at 43 k-points) on 16 vCPUs (AMD EPYC).", "Our DFT code, r²SCAN single point with band energies, 2 runs (24 atoms): 36 s (16 k-points, bands at 6 k-points) and 49 s (32 k-points, bands at 4 k-points) on 4 vCPUs (AMD EPYC).", "Our DFT code, HSE06 single point with band energies (24 atoms, 16 k-points, bands at 3 k-points): 4.8 min on 32 vCPUs (AMD EPYC).", "Our DFT code, r²SCAN DFPT Γ-point phonons, permittivity and Born charges with their ground state (24 atoms, 36 k-points, further k-points of its own for the field's response): 6.9 min on 16 vCPUs (AMD EPYC).", "pydefect, finite-size charge corrections, 14 runs: 2 s each on 4 vCPUs, summing to 28 s.", "Its runs, timed or not, include those on the perfect crystal, and any on an element, but not those behind its hull of competing phases."]}}